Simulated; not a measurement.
{"formula": "K3TbGe3O8(OH)2", "space_group": "Pnma", "property": "electric field gradients and quadrupole couplings", "method": {"name": "r²SCAN", "program": "our DFT code", "known_error": "In our tests on 74 crystals, 83 quadrupole couplings of various elements lay typically 10% from the measured ones, and within 25% four times in five, though small ones can be far off."}, "notes": ["The gradients are for atoms at rest. Vzz is the tensor's principal value of largest size. A coupling is the size of eQVzz/h, for the isotope's tabulated quadrupole moment Q (Stone, IAEA, INDC(NDS)-0833, 2021). A site's number counts its element's sites in the structure's order.", "Our tests had no ²H. Where water or a CH₃, NH₃ or NH₄ group turns, a measured coupling is an average, and can be far smaller.", "Any hyperfine field from the 4f moments of Tb is left out.", "The remaining notes are on the crystal's structure and ground state.", "Tb is calculated as trivalent, with its 4f electrons held in the core, so their moment and levels are left out. Its PAW file is pslibrary's, regenerated with an added f projector that was set by agreement with VASP.", "Tb's filled 4f level can really lie above the anions' bands, and narrow the gap greatly.", "The gap in r²SCAN is usually too narrow, unless a real 4f level lies inside it."], "caution": "Some of these results are doubtful; see the notes after them.", "structure": {"cell": {"a": 13.702, "b": 13.609, "c": 6.052}, "sites": [["K", "4c", 0.1293, 0.25, 0.0802], ["K", "8d", 0.1324, 0.0177, 0.4133], ["Tb", "4c", 0.458, 0.25, 0.9146], ["Ge", "4c", 0.2447, 0.25, 0.589], ["Ge", "8d", 0.0992, 0.599, 0.9112], ["O", "4c", 0.1198, 0.25, 0.5782], ["O", "4c", 0.2968, 0.25, 0.8465], ["O", "8d", 0.0324, 0.6298, 0.1448], ["O", "8d", 0.0401, 0.6269, 0.6677], ["O", "8d", 0.131, 0.029, 0.9148], ["O", "8d", 0.2195, 0.6473, 0.9228], ["H", "8d", 0.0711, 0.0687, 0.8832]], "relaxed_in": "r²SCAN", "starting_structure": "a measured one from the Crystallography Open Database"}, "values": {"sites": {"K1": {"Vzz_1e21_V_per_m2": -2.15, "asymmetry": 0.89, "Vzz_axis": "towards a neighbouring O", "isotope": "39K", "quadrupole_coupling_size_MHz": 3.14, "highest_NQR_line_MHz": 1.76}, "K2": {"Vzz_1e21_V_per_m2": -2.24, "asymmetry": 0.46, "Vzz_axis": "towards a neighbouring O", "isotope": "39K", "quadrupole_coupling_size_MHz": 3.26, "highest_NQR_line_MHz": 1.69}, "Tb": {"Vzz_1e21_V_per_m2": null}, "Ge1": {"Vzz_1e21_V_per_m2": -9.59, "asymmetry": 0.79, "isotope": "73Ge", "quadrupole_coupling_size_MHz": 45.5, "highest_NQR_line_MHz": 7.18}, "Ge2": {"Vzz_1e21_V_per_m2": -6.73, "asymmetry": 0.93, "isotope": "73Ge", "quadrupole_coupling_size_MHz": 31.9, "highest_NQR_line_MHz": 4.93}, "O1": {"Vzz_1e21_V_per_m2": 8.61, "asymmetry": 0.0, "isotope": "17O", "quadrupole_coupling_size_MHz": 5.33, "highest_NQR_line_MHz": 1.6}, "O2": {"Vzz_1e21_V_per_m2": 9.8, "asymmetry": 0.05, "isotope": "17O", "quadrupole_coupling_size_MHz": 6.06, "highest_NQR_line_MHz": 1.82}, "O3": {"Vzz_1e21_V_per_m2": 8.85, "asymmetry": 0.21, "isotope": "17O", "quadrupole_coupling_size_MHz": 5.48, "highest_NQR_line_MHz": 1.63}, "O4": {"Vzz_1e21_V_per_m2": 9.04, "asymmetry": 0.08, "isotope": "17O", "quadrupole_coupling_size_MHz": 5.6, "highest_NQR_line_MHz": 1.68}, "O5": {"Vzz_1e21_V_per_m2": -9.7, "asymmetry": 0.95, "isotope": "17O", "quadrupole_coupling_size_MHz": 6.01, "highest_NQR_line_MHz": 1.6}, "O6": {"Vzz_1e21_V_per_m2": 9.76, "asymmetry": 0.76, "isotope": "17O", "quadrupole_coupling_size_MHz": 6.04, "highest_NQR_line_MHz": 1.66}, "H": {"Vzz_1e21_V_per_m2": 2.66, "asymmetry": 0.1, "isotope": "2H", "quadrupole_coupling_size_MHz": 0.184, "highest_NQR_line_MHz": 0.142}}}, "ground_state": {"method": "r²SCAN", "program": "our DFT code", "energy_above_hull_meV_per_atom": 0, "magnetic_order_without_4f_moments": "none"}, "notes_on_the_results": {"notes": ["In 10²¹ V/m², Vzz comes out as −9.77 (asymmetry 0.47) at Tb. That isn't given as a value, since the 4f electrons are frozen as a round shell, which leaves out their own gradient.", "Where the asymmetry is near 1, Vzz's sign and axis say little."]}, "run_times": {"this_property": ["Our DFT code, r²SCAN single point with electric field gradients (76 atoms, 32 k-points): 94 s on 16 vCPUs (Intel Xeon)."]}}